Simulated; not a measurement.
{"formula": "Ce2O(AsO4)2", "space_group": "Cmce", "property": "relaxed structure and formation energy", "method": {"name": "r²SCAN", "program": "dft", "known_error": "On oxides and halides in our tests, it missed measured formation enthalpies by 0.07 eV per atom and volumes by 1% on average. Its competing phases and elements may have used any of our builds. Put on one zero, their energies agreed within 0.13 meV per atom in nine of ten, but about one magnetic run in fifty ended in another state."}, "notes": ["A learned potential took the relaxation's first steps, and DFT finished it. No distortion of lower symmetry was looked for, except any that an order of spins or orbitals brings, so the crystal may be unstable against one.", "The hull is built from a list of measured and predicted phases of these elements, in the same method. Most of those were relaxed by a learned potential and then loosely by DFT, which in a few left the potential's cell as it was.", "A label such as O1 counts that element's sites, in the structure's order.", "The formation energy is relative to fcc Ce, black As (not its usual form) and O₂ molecules.", "Our list of phases has no other structure of this formula, so none was compared.", "The gap in r²SCAN is typically 20 to 30% too narrow, by our tests."], "values": {"formation_energy_eV_per_atom": -2.423, "energy_above_hull_meV_per_atom": 0, "cohesive_energy_eV_per_atom": 5.44, "band_gap_eV": 2.27, "gap_is_direct": true, "least_direct_gap_eV": 2.27, "density_g_per_cm3": 4.35, "volume_Å3_per_atom": 16.85, "magnetic_order": "none", "dimensions_of_bonding": 3, "is_polar": false, "nearest_neighbours_Å": {"As–O": 1.66, "Ce–O": 2.07}, "neighbours": {"Ce": "7 O at 2.07 to 2.53 Å [distorted CeO₇ pentagonal bipyramid]", "As": "4 O (1 at 1.66, 1 at 1.67 and 2 at 1.70 Å) [AsO₄ tetrahedron, angles 97 to 113°]", "O1": "2 Ce at 2.07 Å (180° apart)", "O2": "1 As at 1.67 Å and 1 Ce at 2.21 Å", "O3": "1 As at 1.66 Å and 1 Ce at 2.23 Å", "O4": "1 As at 1.70 Å and 2 Ce at 2.35 and 2.53 Å"}, "lowest_mixture_of_other_formulas": [{"formula": "CeAs2O7", "space_group": "P2_1/c", "share_of_atoms": 0.769, "formation_energy_eV_per_atom": -2.012, "structure_is_by_analogy": true}, {"formula": "CeO2", "space_group": "Fm-3m", "share_of_atoms": 0.231, "formation_energy_eV_per_atom": -3.718, "structure_is_from": "the Materials Project"}], "energy_above_that_mixture_meV_per_atom": -17}, "structure": {"cell": {"a": 7.223, "b": 9.342, "c": 12.988}, "sites": [["Ce", "8f", 0, 0.2025, 0.0653], ["As", "8f", 0, 0.1025, 0.3551], ["O", "4a", 0, 0, 0], ["O", "8f", 0, 0.0732, 0.6199], ["O", "8f", 0, 0.1284, 0.2284], ["O", "16g", 0.1768, 0.1871, 0.4166]], "relaxed_in": "r²SCAN", "before_relaxation": {"source": "a guess, made by putting other elements into another crystal's structure, and relaxing or resizing it with learned potentials", "space_group": "Cmce", "cell": {"a": 7.243, "b": 9.352, "c": 13.006}, "sites": [["Ce", "8f", 0, 0.2026, 0.0654], ["As", "8f", 0, 0.1032, 0.3554], ["O", "4a", 0, 0, 0], ["O", "8f", 0, 0.0734, 0.6213], ["O", "8f", 0, 0.1308, 0.2283], ["O", "16g", 0.1769, 0.1871, 0.4178]]}}, "notes_on_the_results": {"notes": ["Through its 7 O, Ce shares edges with 2 Ce and 1 As, and corners with 1 Ce and 4 As. Through its 4 O, As shares an edge with 1 Ce, and corners with 4 Ce.", "The relaxed crystal is itself among the listed phases, one built by analogy with a form of Zr₂P₂O₉.", "No moments survive from a start with parallel spins.", "The band gap is direct, at Γ."]}, "run_times": {"relaxation_and_ground_state": ["The learned potential PET-MAD, first guess at the structure, which DFT may not use (26 atoms): 16 s on 4 vCPUs (Intel Xeon).", "r²SCAN single point (26 atoms, 24 k-points, spin-polarised): 13 s on 4 vCPUs (AMD EPYC).", "r²SCAN single point (26 atoms, 100 k-points): 14 s on 16 vCPUs (Intel Xeon).", "r²SCAN relaxation (26 atoms, 24 k-points, 6 steps): 16 s on 16 vCPUs (Intel Xeon).", "r²SCAN single point with band energies (26 atoms, 24 k-points, bands at 54 k-points): 23 s on 16 vCPUs (AMD EPYC).", "r²SCAN single point with band energies (26 atoms, 24 k-points, bands at 4 k-points): 10 s on 4 vCPUs (AMD EPYC).", "Together these used 17 vCPU-minutes."]}}